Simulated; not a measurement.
{"formula": "CsBaFe2Cl8", "space_group": "C2/m", "property": "band gap", "method": {"name": "HSE06, without phonons or spin–orbit coupling", "program": "dft", "known_error": "In our tests HSE06 and r²SCAN disagreed on which magnets are half-metals, as on Co₂MnSi and Co₂FeSi, and we have no test of one spin's gap against measurement."}, "notes": ["HSE06 exaggerates a metal's splitting of the spins, and can make a half-metal of one that really has no such gap, or no moments.", "The calculation keeps the crystal's symmetry, so it could miss a gap that needs orbitals or charges to order, or atoms to pair.", "The remaining notes are on the crystal's structure and ground state.", "r²SCAN+U+rVV10 can choose the wrong magnetic order, or give one to a crystal that really has none."], "caution": "The crystal's structure or ground state is in some doubt; see the notes after the results.", "values": {"band_gap_eV": 0.0, "gap_of_one_spin_eV": 5.89, "sizes_of_the_largest_moments_within_atomic_spheres_μB": {"Fe": 3.74, "Cl": 0.11}}, "structure": {"cell": {"a": 9.887, "b": 7.039, "c": 10.844, "beta": 94.91}, "sites": [["Cs", "2a", 0, 0, 0], ["Ba", "2c", 0, 0, 0.5], ["Fe", "4i", 0.433, 0, 0.7397], ["Cl", "4i", 0.3173, 0, 0.5472], ["Cl", "4i", 0.3351, 0, 0.9164], ["Cl", "8j", 0.0725, 0.2459, 0.734]], "relaxed_in": "r²SCAN+U+rVV10 (U = 2.5 eV on Fe)", "starting_structure": "a calculated one from the Alexandria database"}, "ground_state": {"method": "r²SCAN+U+rVV10", "program": "dft", "energy_above_hull_meV_per_atom": 114, "band_gap_eV": 0.0, "magnetic_order": "ferromagnetic", "kind_of_order_is_decided_in_this_method": false}, "notes_on_the_results": {"notes": ["It is a half-metal in HSE06: the majority spin has a gap of 5.89 eV, with the Fermi level about 2.2 eV above the gap's lower edge.", "In r²SCAN+U+rVV10 it is a half-metal too.", "The remaining notes are on the crystal's structure and ground state.", "The crystal's relaxation moved far from the starting structure.", "The magnetic order is undecided, since the lowest states are too close to rank with confidence.", "The ground state's Fermi level lies about 0.1 eV above a gap of about 1.4 eV, with 1 electron between them for every 12 atoms, and less than 0.1 eV below a gap of about 1.5 eV, with 1 hole between them for every 12 atoms.", "The crystal comes out as a metal with its U, which suits insulators: a U favours moments, and an order of charges or orbitals that would open a gap can be missed."]}, "run_times": {"this_property": ["HSE06 single point with band energies (12 atoms, 48 k-points, bands at 7 k-points, spin-polarised): 86 s on 16 vCPUs (AMD EPYC).", "HSE06 single point with band energies (12 atoms, 48 k-points, bands at 7 k-points, spin-polarised): 51 s on 32 vCPUs (Intel Xeon).", "PBEsol+U single point, 2 runs (12 atoms, 9 k-points, spin-polarised): 6 to 8 s each on 4 vCPUs (Intel Xeon).", "PBEsol+U search for the lowest filling of the orbitals (12 atoms, 9 k-points, spin-polarised, light settings): 95 s on 4 vCPUs (Intel Xeon).", "Together these used 57 vCPU-minutes."]}}